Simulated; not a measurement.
{"formula": "SnF4", "space_group": "I4/mmm", "property": "relaxed structure and ground state", "method": {"name": "BEEF-vdW", "program": "VASP 6.6.1", "in_general": "The crystal is relaxed with density functional theory in VASP, a plane-wave PAW code, using BEEF-vdW, a nonlocal van der Waals functional that was trained on molecules, solids and surfaces, with spin. DFT starts from a learned potential's guess (PET-MAD or PET-OMat) where that lies near the starting structure, and from the starting structure too where the guess goes far. A few collinear magnetic orders are tried wherever a moment survives, and the relaxation keeps the starting symmetry unless such an order lowers it. All this is at 0 K, for perfectly ordered crystals, without zero-point energy, spin–orbit coupling or a Hubbard U. VASP gives the energies, forces and stresses, and our own optimiser moves the atoms and the cell, with the stress corrected for the finite cutoff."}, "values": {"volume_Å3_per_atom": 14.88, "density_g_per_cm3": 4.35, "formation_energy_eV_per_atom": -2.479, "band_gap_eV": 3.23, "least_direct_gap_eV": 3.45, "magnetic_order": "none"}, "structure": {"cell": {"a": 4.175, "c": 8.534}, "sites": [["Sn", "2a", 0, 0, 0], ["F", "4c", 0, 0.5, 0], ["F", "4e", 0, 0, 0.2234]], "relaxed_in": "BEEF-vdW", "starting_structure": "a measured one from the Crystallography Open Database", "before_relaxation": {"space_group": "I4/mmm", "cell": {"a": 4.05, "c": 7.93}, "sites": [["Sn", "2a", 0, 0, 0], ["F", "4c", 0, 0.5, 0], ["F", "4e", 0, 0, 0.237]]}}, "measured": ["Measured at an unlisted temperature: a = 4.050 Å and c = 7.930 Å (Naturwissenschaften 49, 254, 1962; COD 1528582). The relaxed volume is 14.4% larger. In the measured cell, the relaxed fractional coordinates put every atom within 0.11 Å of its measured place."], "notes_on_the_results": {"notes": ["Relaxed SnF₄: space group I4/mmm, 5 atoms in the primitive cell, 14.88 Å³ per atom, 4.35 g/cm³", "Neighbours: Sn has 6 F (2 at 1.91 and 4 at 2.09 Å) [SnF₆ octahedron]. F1 has 2 Sn at 2.09 Å (180° apart). F2 has 1 Sn at 1.91 Å.", "The strongest bonds, judged by their lengths, form layers, and the shortest contact between those is F–F at 2.99 Å.", "Formation energy: −2.479 eV per atom, from grey Sn (space group Fd-3m) and F₂ molecules.", "Magnetism: no moments survive from a start with parallel spins.", "Band gap (BEEF-vdW): 3.23 eV, indirect, from the zone-boundary point k = (0.5, 0.5, 0) to Γ. The least direct gap is 3.45 eV, at Γ. Here k is in the reciprocal axes of the conventional cell."]}, "run_times": {"this_calculation": ["VASP, BEEF-vdW single point (5 atoms, 75 k-points, spin-polarised, light settings): 16 s on 16 vCPUs (AMD EPYC).", "The learned potential PET-OMat, finite-difference Hessian to precondition DFT's relaxation, 2 runs (5 atoms): 7 to 10 s each on 4 vCPUs (AMD EPYC).", "VASP, BEEF-vdW relaxation, 2 runs (5 atoms): 60 s (75 k-points, 5 steps) and 64 s (245 k-points, 3 steps) on 16 vCPUs (AMD EPYC).", "VASP, BEEF-vdW single point with band energies (5 atoms, 128 k-points, bands at 98 k-points): 33 s on 16 vCPUs (Intel Xeon).", "Together these used 47 vCPU-minutes."]}}